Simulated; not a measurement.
{"formula": "C26H38N6S2", "space_group": "P-1", "property": "relaxed structure and formation energy", "method": {"name": "r²SCAN+rVV10", "program": "dft", "known_error": "On molecular and organic crystals with hydrogen in our tests, none with a Hubbard U, it put 14 formation energies 0.1 eV per atom below their measured enthalpies, and made volumes 5% too small, on average. Its competing phases and elements may have used any of our builds. Put on one zero, their energies agreed within 0.13 meV per atom in nine of ten, but about one magnetic run in fifty ended in another state."}, "notes": ["The hull is built from a list of measured and predicted phases of these elements, in the same method. Most of those were relaxed by a learned potential and then loosely by DFT, which in a few left the potential's cell as it was.", "The formation energy leaves out zero-point energy, which matters with so much hydrogen, and in our tests those of compounds rich in N–H bonds lay 0.06 to 0.19 eV per atom below their measured enthalpies.", "The cohesive energy is relative to free atoms, and not to free molecules.", "An organic compound can lie far above the hull and still keep, since its bonds change only over high barriers.", "The groups are judged by their atoms' distances, and leave out bonds to metals.", "A label such as C1 counts that element's sites, in the structure's order.", "The formation energy is relative to graphite, H₂ molecules, N₂ molecules and orthorhombic S₈.", "Our list of phases has no other structure of this formula, so none was compared.", "In a crystal of molecules, the gap in r²SCAN+rVV10 was typically 35 to 45% narrower than by G₀W₀ in our tests."], "values": {"formation_energy_eV_per_atom": -0.091, "energy_above_hull_meV_per_atom": 136, "cohesive_energy_eV_per_atom": 4.59, "band_gap_eV": 3.67, "gap_is_direct": false, "least_direct_gap_eV": 3.7, "density_g_per_cm3": 1.33, "volume_Å3_per_atom": 8.67, "magnetic_order": "none", "covalent_groups_of_non_metals_per_formula_unit": {"C26H38N6S2": 1}, "dimensions_of_bonding": 0, "is_polar": false, "nearest_neighbours_Å": {"H–N": 1.02, "C–H": 1.08, "C–N": 1.34, "C–C": 1.39, "C–S": 1.7}, "neighbours": {"C1, C6, C7, C8 and C12": "2 H at 1.09 to 1.10 Å (106 to 108° apart), 1 N at 1.46 to 1.47 Å and 1 C at 1.51 to 1.53 Å (N–C–C 111 to 116°)", "C2": "3 C (1 at 1.39, 1 at 1.40 and 1 at 1.51 Å)", "C3, C4, C5, C10 and C11": "1 H at 1.08 to 1.09 Å and 2 C at 1.39 to 1.40 Å (C–C–C 120 to 121°)", "C9": "2 H at 1.09 Å (106° apart) and 2 C at 1.52 and 1.53 Å (C–C–C 115°)", "C13": "2 N at 1.34 and 1.35 Å (118° apart) and 1 S at 1.70 Å", "H1, H2, H3, H4, H5, H6, H7, H9, H10, H11, H12, H13, H14, H16, H17, H18 and H19": "1 C at 1.08 to 1.10 Å", "H8": "1 N at 1.04 Å, facing 1 N at 1.89 Å (N–H···N 164°)", "H15": "1 N at 1.02 Å, facing 1 S at 2.43 Å (N–H···S 162°)", "N1": "3 C (2 at 1.46 and 1 at 1.47 Å)", "N2 and N3": "1 H at 1.02 to 1.04 Å and 2 C at 1.34 to 1.46 Å (C–N–C 124 to 127°)", "S": "1 C at 1.70 Å"}, "lowest_mixture_of_other_formulas": [{"formula": "(NH4)2S", "space_group": "Fm-3m", "share_of_atoms": 0.306, "formation_energy_eV_per_atom": -0.377, "structure_is_from": "OQMD"}, {"formula": "C", "share_of_atoms": 0.306}, {"formula": "CH4", "space_group": "I-43m", "share_of_atoms": 0.278, "formation_energy_eV_per_atom": -0.258, "structure_is_from": "the Materials Project"}, {"formula": "NH3", "space_group": "P2_13", "share_of_atoms": 0.111, "formation_energy_eV_per_atom": -0.365, "structure_is_from": "the Materials Project"}], "energy_above_that_mixture_meV_per_atom": 136}, "structure": {"cell": {"a": 7.77, "b": 8.793, "c": 10.518, "alpha": 72.11, "beta": 76.43, "gamma": 67.06}, "sites": [["C", "2i", 0.0233, 0.3611, 0.1148], ["C", "2i", 0.034, 0.69, 0.381], ["C", "2i", 0.0549, 0.7666, 0.4716], ["C", "2i", 0.1012, 0.1512, 0.447], ["C", "2i", 0.1454, 0.3064, 0.6244], ["C", "2i", 0.188, 0.3955, 0.0168], ["C", "2i", 0.1884, 0.9135, 0.8812], ["C", "2i", 0.2026, 0.6056, 0.2896], ["C", "2i", 0.2753, 0.7912, 0.7885], ["C", "2i", 0.2793, 0.1468, 0.4541], ["C", "2i", 0.3013, 0.226, 0.5422], ["C", "2i", 0.3074, 0.605, 0.8586], ["C", "2i", 0.3063, 0.8187, 0.1053], ["H", "2i", 0.0068, 0.5788, 0.8007], ["H", "2i", 0.0634, 0.224, 0.157], ["H", "2i", 0.0568, 0.8985, 0.9387], ["H", "2i", 0.0863, 0.0876, 0.379], ["H", "2i", 0.1645, 0.3665, 0.6937], ["H", "2i", 0.1523, 0.0432, 0.8185], ["H", "2i", 0.1941, 0.7642, 0.4758], ["H", "2i", 0.1652, 0.6758, 0.0826], ["H", "2i", 0.1956, 0.4856, 0.2854], ["H", "2i", 0.184, 0.8344, 0.7103], ["H", "2i", 0.2282, 0.3215, 0.9402], ["H", "2i", 0.3103, 0.3513, 0.0703], ["H", "2i", 0.3319, 0.5779, 0.3296], ["H", "2i", 0.3484, 0.5297, 0.7828], ["H", "2i", 0.3892, 0.977, 0.9406], ["H", "2i", 0.3998, 0.0807, 0.3912], ["H", "2i", 0.4107, 0.8023, 0.7361], ["H", "2i", 0.4255, 0.5546, 0.9172], ["H", "2i", 0.4394, 0.2251, 0.548], ["N", "2i", 0.1442, 0.5773, 0.9527], ["N", "2i", 0.2145, 0.7069, 0.1511], ["N", "2i", 0.3088, 0.9007, 0.974], ["S", "2i", 0.4181, 0.8597, 0.2057]], "relaxed_in": "r²SCAN+rVV10", "before_relaxation": {"source": "a measured one from the Crystallography Open Database", "space_group": "P-1", "cell": {"a": 7.862, "b": 8.952, "c": 10.657, "alpha": 71.84, "beta": 75.93, "gamma": 68.33}, "sites": [["C", "2i", 0.02, 0.3643, 0.1137], ["C", "2i", 0.0304, 0.6934, 0.3807], ["C", "2i", 0.0503, 0.7684, 0.4702], ["C", "2i", 0.1031, 0.1529, 0.4496], ["C", "2i", 0.1459, 0.3038, 0.625], ["C", "2i", 0.1838, 0.4017, 0.0172], ["C", "2i", 0.1915, 0.9109, 0.8855], ["C", "2i", 0.1971, 0.6104, 0.2915], ["C", "2i", 0.2757, 0.7929, 0.7934], ["C", "2i", 0.2773, 0.1495, 0.4572], ["C", "2i", 0.2992, 0.226, 0.5444], ["C", "2i", 0.3045, 0.6109, 0.8618], ["C", "2i", 0.3071, 0.8173, 0.1064], ["H", "2i", 0.006, 0.582, 0.8132], ["H", "2i", 0.056, 0.244, 0.1467], ["H", "2i", 0.074, 0.8944, 0.9388], ["H", "2i", 0.088, 0.102, 0.3904], ["H", "2i", 0.162, 0.355, 0.6835], ["H", "2i", 0.165, 0.025, 0.829], ["H", "2i", 0.169, 0.77, 0.4742], ["H", "2i", 0.172, 0.687, 0.0986], ["H", "2i", 0.189, 0.504, 0.2872], ["H", "2i", 0.192, 0.832, 0.7267], ["H", "2i", 0.221, 0.338, 0.9475], ["H", "2i", 0.29, 0.365, 0.0634], ["H", "2i", 0.307, 0.585, 0.3279], ["H", "2i", 0.342, 0.545, 0.7954], ["H", "2i", 0.374, 0.958, 0.9487], ["H", "2i", 0.382, 0.094, 0.4029], ["H", "2i", 0.395, 0.805, 0.747], ["H", "2i", 0.402, 0.57, 0.9143], ["H", "2i", 0.421, 0.228, 0.551], ["N", "2i", 0.1418, 0.58, 0.9548], ["N", "2i", 0.2126, 0.7091, 0.153], ["N", "2i", 0.3111, 0.8978, 0.9766], ["S", "2i", 0.4216, 0.8555, 0.2036]]}}, "measured": ["Measured at 173 K: a = 7.862 Å, b = 8.952 Å, c = 10.657 Å, α = 71.84°, β = 75.93° and γ = 68.33° (Paisner et al., Crystal Growth & Design, 2010; COD 4501872). The relaxed volume is 4.7% smaller. In the measured cell, the relaxed fractional coordinates put every atom but H within 0.07 Å of its measured place, and every H within 0.25 Å. A measured place of H is often rough, above all where it was found with X-rays, which hardly see H and put it too near the atom that it is bonded to."], "notes_on_the_results": {"notes": ["DFT reaches this structure both by itself and after a learned potential has taken the relaxation's first steps. No distortion of lower symmetry was looked for, except any that an order of spins or orbitals brings, so the crystal may be unstable against one.", "The strongest bonds, judged by their lengths, form separate C₂₆H₃₈N₆S₂ groups, and the shortest contact between those is H–H at 2.08 Å. Between atoms other than H it is C–C at 3.38 Å.", "No moments survive from a start with parallel spins.", "The band gap is indirect, from a point near k = (0.24, 0.18, 0.45) to the zone-boundary point k = (0, 0.5, 0). The least direct gap lies at the zone-boundary point k = (0, 0.5, 0.5). Here k is in the reciprocal axes of the conventional cell."]}, "run_times": {"relaxation_and_ground_state": ["The learned potential PET-MAD, first guess at the structure, which DFT may not use (72 atoms): 43 s on 4 vCPUs (AMD EPYC).", "r²SCAN+rVV10 single point, 2 runs (72 atoms, 18 k-points, spin-polarised): 14 s each on 16 vCPUs (AMD EPYC).", "r²SCAN+rVV10 relaxation, 3 runs (72 atoms): from 26 s (12 k-points, 11 steps) to 31 s (18 k-points, 12 steps) on 16 vCPUs (AMD EPYC), summing to 84 s.", "r²SCAN+rVV10 single point with band energies, 3 runs (72 atoms, 18 k-points): from 15 s (bands at 15 k-points) to 30 s (bands at 95 k-points) on 16 vCPUs, summing to 68 s.", "Together these used 51 vCPU-minutes."]}}